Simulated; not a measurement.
{"formula": "CsRbK2OCl2", "space_group": "I4mm", "property": "relaxed structure and formation energy", "method": {"name": "r²SCAN+rVV10", "program": "dft"}, "notes": ["A learned potential took the relaxation's first steps, and DFT finished it. No distortion of lower symmetry was looked for, except any that an order of spins or orbitals brings, so the crystal may be unstable against one.", "The hull is built from a list of measured and predicted phases of these elements, in the same method. Most of those were relaxed by a learned potential and then loosely by DFT, which in a few left the potential's cell as it was.", "A label such as Cl1 counts that element's sites, in the structure's order.", "The formation energy is relative to bcc Cs, bcc Rb, bcc K, O₂ molecules and Cl₂ molecules.", "Our list of phases has no other structure of this formula, so none was compared.", "The gap in r²SCAN+rVV10 is typically 20 to 30% too narrow, by our tests."], "structure": {"cell": {"a": 5.092, "c": 16.806}, "sites": [["Cs", "2a", 0, 0, 0], ["Rb", "2a", 0, 0, 0.3201], ["K", "4b", 0, 0.5, 0.1614], ["O", "2a", 0, 0, 0.1624], ["Cl", "2a", 0, 0, 0.5255], ["Cl", "2a", 0, 0, 0.7899]], "relaxed_in": "r²SCAN+rVV10", "before_relaxation": {"source": "a calculated one from the Open Quantum Materials Database", "space_group": "I4mm", "cell": {"a": 5.182, "c": 17.271}, "sites": [["Cs", "2a", 0, 0, 0], ["Rb", "2a", 0, 0, 0.3168], ["K", "4b", 0, 0.5, 0.161], ["O", "2a", 0, 0, 0.1614], ["Cl", "2a", 0, 0, 0.5227], ["Cl", "2a", 0, 0, 0.7918]]}}, "values": {"formation_energy_eV_per_atom": -1.822, "energy_above_hull_meV_per_atom": 19, "cohesive_energy_eV_per_atom": 3.1, "band_gap_eV": 1.38, "gap_is_direct": true, "least_direct_gap_eV": 1.38, "density_g_per_cm3": 2.92, "volume_Å3_per_atom": 31.13, "magnetic_order": "none", "dimensions_of_bonding": 3, "is_polar": true, "nearest_neighbours_Å": {"K–O": 2.55, "Rb–O": 2.65, "Cs–O": 2.73, "K–Cl": 3.34}, "neighbours": {"Cs": "1 O at 2.73 Å and 5 Cl (1 at 3.53 and 4 at 3.63 Å) [CsOCl₅ octahedron, uneven bonds, angles 83 to 97°]", "Rb": "1 O at 2.65 Å and 5 Cl (1 at 3.45 and 4 at 3.64 Å) [RbOCl₅ octahedron, uneven bonds, angles 82 to 98°]", "K": "2 O at 2.55 Å (179° apart) and 4 Cl (2 at 3.34 and 2 at 3.42 Å) [KO₂Cl₄ octahedron, uneven bonds, angles 82 to 99°]", "O": "4 K at 2.55 Å, 1 Rb at 2.65 Å and 1 Cs at 2.73 Å", "Cl1": "4 K at 3.42 Å, 1 Rb at 3.45 Å and 4 Cs at 3.63 Å", "Cl2": "4 K at 3.34 Å, 1 Cs at 3.53 Å and 4 Rb at 3.64 Å"}, "shortest_distances_of_other_pairs_Å": {"K–K": 3.6, "Rb–K": 3.69, "Cs–K": 3.72}, "lowest_mixture_of_other_formulas": [{"formula": "K2O", "space_group": "Fm-3m", "share_of_atoms": 0.429, "formation_energy_eV_per_atom": -1.214, "structure_is_from": "the Materials Project"}, {"formula": "CsCl", "space_group": "Pm-3m", "share_of_atoms": 0.286, "formation_energy_eV_per_atom": -2.341, "structure_is_from": "the Materials Project"}, {"formula": "RbCl", "space_group": "Pm-3m", "share_of_atoms": 0.286, "formation_energy_eV_per_atom": -2.282, "structure_is_from": "the Materials Project"}], "energy_above_that_mixture_meV_per_atom": 19}, "notes_on_the_results": {"notes": ["The RbCl in the mixture lies 5 meV per atom below its usual form, which is in space group Fm-3m (COD 9009736).", "No moments survive from a start with parallel spins.", "The band gap is direct, at Γ."], "on_the_method": {"known_error": "On compounds with a large volume per atom in our tests, it missed measured formation enthalpies by 0.06 eV per atom and volumes by 1.7% on average. Its competing phases and elements may have used any of our builds. Put on one zero, their energies agreed within 0.13 meV per atom in nine of ten, but about one magnetic run in fifty ended in another state."}}, "run_times": {"relaxation_and_ground_state": ["The learned potential PET-MAD, first guess at the structure, which DFT may not use (7 atoms): 12 s on 4 vCPUs (AMD EPYC).", "r²SCAN+rVV10 single point, 2 runs (7 atoms): 24 s (75 k-points, spin-polarised) and 24 s (200 k-points) on 4 vCPUs (Intel Xeon).", "r²SCAN+rVV10 relaxation (7 atoms, 75 k-points, 5 steps): 16 s on 4 vCPUs (Intel Xeon).", "r²SCAN+rVV10 single point with band energies, 2 runs (7 atoms, 75 k-points): 13 s (bands at 4 k-points) and 24 s (bands at 49 k-points) on 4 vCPUs (Intel Xeon).", "Together these used 7.5 vCPU-minutes."]}}